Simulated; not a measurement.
{"formula": "HfNbGa2", "space_group": "Amm2", "property": "Bader charges", "method": {"name": "r²SCAN, with Bader's analysis of the density", "program": "our DFT code", "known_error": "In our tests on over 100 crystals, our DFT code's and VASP's mean charges of an element differed by 0.01 e in the median, and by about 0.3 e at most, in perchlorates, where our DFT code's match a calculation with all the electrons."}, "notes": ["Sites are numbered by element in the order of the structure's list, and are given only where an element's atoms differ by 0.05 e or more.", "A Bader charge is not an oxidation state: in a salt it's usually smaller, and in an alloy it also counts how the atoms share the space.", "Our own script averages the atoms' charges, and gives any maximum of the density on a bond between two like atoms of a non-metal or metalloid to those atoms.", "Electrons between the atoms, as in an electride, count as an atom's unless the density has a maximum there.", "The values leave out spin–orbit coupling."], "structure": {"cell": {"a": 3.792, "b": 3.65, "c": 10.041}, "sites": [["Hf", "2a", 0, 0, 0], ["Nb", "2b", 0.5, 0, 0.3037], ["Ga", "2a", 0, 0, 0.7331], ["Ga", "2b", 0.5, 0, 0.5759]], "relaxed_in": "r²SCAN", "starting_structure": "a calculated one from the Alexandria database"}, "values": {"mean_charges_e": {"Hf": 1.4, "Nb": 0.73, "Ga": -1.06}, "charges_of_unlike_sites_e": {"Ga1": -1.0, "Ga2": -1.13}, "mean_basin_volumes_Å3": {"Hf": 15.2, "Nb": 17.4, "Ga": 18.4}}, "ground_state": {"method": "r²SCAN", "program": "our DFT code", "energy_above_hull_meV_per_atom": 16, "magnetic_order": "none"}, "run_times": {"this_property": ["Our DFT code, r²SCAN single point with Bader charges (4 atoms, 3,240 k-points): 57 s on 4 vCPUs (AMD EPYC)."]}}